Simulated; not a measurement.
{"formula": "SrSnS3", "space_group": "Pnma", "property": "point defect", "of": {"defect": "Sr vacancy"}, "method": {"name": "HSE06 supercell at one k-point, with the atoms held where r²SCAN left them after a search in PBEsol, and corrected for its size", "program": "VASP 6.6.1, with our DFT code for the band gap and the permittivities, and pydefect 0.10.1 for the correction"}, "notes": ["Charges from +4 to −2 were calculated, in a supercell of 80 atoms whose images lie 11.4 Å apart. There, at one mean-value k-point, away from Γ, VASP relaxed 47 defect structures with PBEsol, and then, with r²SCAN, the best at each charge that the defect held. A relaxation stops, often at its first step in the second functional, once it is predicted to gain under 4 meV more in the first or 8 meV in the second, and that gain is counted. One that runs out of steps may have up to 50 meV left. The size correction (after Kumagai and Oba) uses a static permittivity of 14 to 20 by axis.", "VASP then ran HSE06 on six of the defect's structures and on the perfect cell, with the atoms held. Those are the states that were stable in r²SCAN or might become so, and the hybrid hasn't tested any other charge. The valence-band top is the perfect cell's highest level, moved by r²SCAN's step from its k-point to the true top, and the gap of 1.6 eV is HSE06's by our DFT code. These values leave out spin–orbit coupling, which hardly changes the ground state's gap.", "At a charge of 0 or above, the vacancy's holes can bond the anions around it in many ways. So further starting structures brought those anions together, or moved one towards the empty site. The most promising new structures, if any, were also relaxed in r²SCAN, and count where it finds them clearly lower. A still lower one isn't ruled out.", "Only the nearest neighbours are listed, so longer bonds may be left out.", "The remaining notes are on the crystal's structure and ground state.", "The gap in r²SCAN is typically 20 to 30% too narrow, by our tests."], "structure": {"cell": {"a": 8.336, "b": 3.888, "c": 14.179}, "sites": [["Sr", "4c", 0.0754, 0.25, 0.1769], ["Sn", "4c", 0.3278, 0.25, 0.9422], ["S", "4c", 0.2039, 0.25, 0.785], ["S", "4c", 0.3472, 0.25, 0.5047], ["S", "4c", 0.4737, 0.25, 0.1043]], "relaxed_in": "r²SCAN", "starting_structure": "a calculated one from the Materials Project"}, "values": {"host_band_gap_eV": 1.61, "stable_charges": null, "transition_levels": [{"charges": "+4/+2", "above_valence_band_eV": null, "below_conduction_band_eV": null}, {"charges": "+2/0", "above_valence_band_eV": null, "below_conduction_band_eV": null}, {"charges": "0/-2", "above_valence_band_eV": 0.99, "below_conduction_band_eV": 0.62}]}, "ground_state": {"method": "r²SCAN", "program": "our DFT code", "energy_above_hull_meV_per_atom": 4, "magnetic_order": "none"}, "notes_on_the_results": {"notes": ["As the Fermi level rises through the gap, the defect's charge seems to go from +4 to +2, then 0, then −2. (+4/+2) isn't settled: at a charge of +3, its electron might trap itself in so polar a crystal, and no distortion that would trap it was calculated. Whatever that state's energy, the charges +4 and +2 cross 0.34 eV above the valence-band top and 1.27 eV below the conduction-band bottom. The charge of +2 may not be stable at all, since the state at a charge of +3 may lie lower. (+2/0) isn't settled: at a charge of +1, its electron might trap itself in so polar a crystal, and no distortion that would trap it was calculated. Whatever that state's energy, the charges +2 and 0 cross 0.53 eV above the valence-band top and 1.08 eV below the conduction-band bottom. The charge of 0 may not be stable at all, since the state at a charge of +1 may lie lower. (0/−2) lies 0.99 eV above the valence-band top and 0.62 eV below the conduction-band bottom. It takes more than one electron at once (negative U), and there the charge −1 lies 0.61 eV higher.", "Counting from the valence-band top, the study from r²SCAN's energies, in the same gap, has (+4/+2) unsettled at 0.26 eV; (+2/0) unsettled at 0.51 eV; (0/−2) at 0.91 eV.", "At a charge of −2, its 9 nearest S (at first 3.08 to 3.48 Å away) move about 0.1 Å outwards. At a charge of 0, its 9 nearest S (at first 3.08 to 3.48 Å away) move by up to 0.1 Å outwards and 0.5 Å inwards, and two S have formed a bond of 2.10 Å. At a charge of +2, one S atom nearby moves 2.3 Å towards the site, and then has 2 S at 2.08 Å. At a charge of +4, one S atom nearby moves 2.4 Å towards the site, and then has 2 S at 2.07 Å, and 5 atoms have between them formed 3 S–S bonds of 2.07 Å."], "on_the_method": {"known_error": "This sort of defect wasn't checked systematically, but donors' levels deeper than 0.1 eV were 0.3 eV from measured ones on average, and anion vacancies' 0.5 eV."}}, "run_times": {"this_property": ["Our DFT code, r²SCAN single point (20 atoms, 24 k-points): 17 s on 4 vCPUs (AMD EPYC).", "Our DFT code, HSE06 single point with band energies (20 atoms, 32 k-points, bands at 4 k-points): 2.6 min on 32 vCPUs (AMD EPYC).", "Our DFT code, r²SCAN single point with band energies (20 atoms, 42 k-points, bands at 4 k-points): 23 s on 4 vCPUs (AMD EPYC).", "Our DFT code, r²SCAN DFPT Γ-point phonons, permittivity and Born charges with their ground state (20 atoms, 60 k-points, further k-points of its own for the field's response): 1.7 min on 16 vCPUs (AMD EPYC).", "pydefect, finite-size charge corrections, 47 runs: 2 to 6 s each on 4 vCPUs, summing to 2.2 min.", "Its runs, timed or not, include those on the perfect crystal, and the semilocal search for the defect's structures."]}}